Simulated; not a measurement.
{"formula": "K3NbO2S2", "space_group": "Fmm2", "property": "effective masses", "method": {"name": "r²SCAN+rVV10 without spin–orbit coupling or phonons, as the bare bands' conductivity masses, averaged over each edge's carriers at 300 K", "program": "The DFT code and BoltzTraP2 26.3.1", "known_error": "In our tests against HSE06 with spin–orbit coupling, r²SCAN's mean masses were 8% off for the electrons of 12 semiconductors and 13% off for the holes of nine, which were mostly too light."}, "notes": ["A carrier's mass is the harmonic mean over directions.", "The distance to the next band is the least at one k-point, among the states within 0.1 eV of the edge.", "Coordinates of k are in the reciprocal axes of the conventional cell.", "The remaining notes are on the crystal's structure and ground state.", "The gap in r²SCAN+rVV10 is typically 20 to 30% too narrow, by our tests."], "caution": "The crystal's structure or ground state is in some doubt; see the notes after the results.", "values": {"electron_mass_mₑ": 1.6, "electron_masses_by_direction_mₑ": {"along b": 1.1, "along a": 1.3, "along c": 4.8}, "electron_density_of_states_mass_mₑ": 2.7, "effective_density_of_conduction_states_at_300_K_per_cm3": 1.1e+20, "conduction_bottom_at": "near k = (0, 0, 0.42)", "distance_to_the_next_conduction_band_eV": 0.33, "hole_mass_mₑ": 1.4, "hole_masses_by_direction_mₑ": {"along b": 0.93, "along c": 0.95, "along a": 20}, "hole_density_of_states_mass_mₑ": 2.2, "effective_density_of_valence_states_at_300_K_per_cm3": 8.3e+19, "valence_top_at": "zone-boundary point k = (0, 1, 0)", "distance_to_the_next_valence_band_eV": 0.34}, "structure": {"cell": {"a": 9.75, "b": 10.279, "c": 7.901}, "sites": [["K", "4a", 0, 0, 0], ["K", "8b", 0.25, 0.25, 0.3316], ["Nb", "4a", 0, 0, 0.4428], ["O", "8d", 0.1484, 0, 0.3073], ["S", "8c", 0, 0.1925, 0.6021]], "relaxed_in": "r²SCAN+rVV10", "starting_structure": "a calculated one, made by putting other elements into a structure from the Materials Project or the Crystallography Open Database and relaxing it with the learned potential PET-OMat"}, "ground_state": {"method": "r²SCAN+rVV10", "program": "dft", "energy_above_hull_meV_per_atom": 36, "magnetic_order": "none"}, "notes_on_the_results": {"notes": ["The remaining notes are on the crystal's structure and ground state.", "The crystal's relaxation moved far from the starting structure."]}, "run_times": {"this_property": ["r²SCAN+rVV10 single point with band energies, 2 runs (8 atoms, 4×4×4 k-mesh): 10 s (bands at 1 k-point) and 19 s (bands at 58 k-points) on 4 vCPUs (Intel Xeon).", "r²SCAN+rVV10 single point with band energies, 4 runs (8 atoms, 4×4×4 k-mesh): from 6 s (bands at 242 k-points) to 14 s (bands at 320 k-points) on 16 vCPUs (Intel Xeon), summing to 42 s.", "BoltzTraP2, band interpolation and Boltzmann transport (8 atoms, 4 bands, 521 irreducible k-points): 5 s on 4 vCPUs (AMD EPYC).", "Together these used 13 vCPU-minutes."]}}